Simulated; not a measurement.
{"formula": "La6AsP2Te3", "space_group": "C2/m", "property": "plasma frequency and Fermi velocity", "method": {"name": "r²SCAN+rVV10", "program": "The DFT code and BoltzTraP2 26.3.1", "known_error": "In our tests on 28 metals, its plasma frequencies missed the measured ones by 13% in the median and were mostly too high, most of all in the magnets Fe and FeSn, at 1.7 and 2.6 times the measured."}, "notes": ["BoltzTraP2 interpolated the bands from 10112 irreducible k-points. The sums over the Fermi surface are at 300 K, without spin–orbit coupling. The plasma frequency is Drude's, unscreened. All electrons are taken to have one mean free path λ, which isn't calculated. Correlations that make electrons heavier are left out."], "structure": {"cell": {"a": 19.504, "b": 4.383, "c": 8.979, "beta": 105.34}, "sites": [["La", "4i", 0.1624, 0, 0.1053], ["La", "4i", 0.1744, 0, 0.5654], ["La", "4i", 0.491, 0, 0.7612], ["As", "2a", 0, 0, 0], ["P", "4i", 0.3329, 0, 0.6662], ["Te", "2c", 0, 0, 0.5], ["Te", "4i", 0.3348, 0, 0.1664]], "relaxed_in": "r²SCAN+rVV10", "starting_structure": "a calculated one from the Alexandria database"}, "values": {"plasma_frequency_eV": 2.97, "rms_fermi_velocity_1e5_m_per_s": 4.89, "resistivity_times_mean_free_path_1e-16_ohm_m2": 28.8, "lowest_plasma_frequency_eV": 2.47, "highest_plasma_frequency_eV": 3.32, "resistivity_times_mean_free_path_along_best_axis_1e-16_ohm_m2": 23.6, "resistivity_times_mean_free_path_along_worst_axis_1e-16_ohm_m2": 40.3}, "ground_state": {"method": "r²SCAN+rVV10", "program": "dft", "energy_above_hull_meV_per_atom": 0, "magnetic_order": "none"}, "notes_on_the_results": {"notes": ["The plasma frequency is 3.32 eV along b, 3.05 at 15° from [101] and 2.47 at 26° from c, with a root mean square of 2.97. On their own k-mesh, these sums have 0.44 states per eV and atom at the Fermi level.", "The resistivity times λ is 23.6 × 10⁻¹⁶ Ω m² along b, 27.0 at 14° from [101] and 40.3 at 25° from c, with a harmonic mean of 28.8."]}, "run_times": {"this_property": ["r²SCAN+rVV10 single point with band energies, 18 runs (12 atoms, 135 k-points): from 17 s (bands at 69 k-points) to 2.0 min (bands at 1,685 k-points) on 16 vCPUs (AMD EPYC), summing to 20 min.", "BoltzTraP2, band interpolation and Boltzmann transport, 4 runs (12 atoms, 4 bands): from 2 s (69 irreducible k-points) to 6 s (1,171 irreducible k-points) on 4 vCPUs (AMD EPYC), summing to 13 s.", "BoltzTraP2, band interpolation and Boltzmann transport, 2 runs (12 atoms, 4 bands): 26 s (3,554 irreducible k-points) and 5.0 min (10,112 irreducible k-points) on 32 vCPUs (AMD EPYC).", "Together these used 8.2 vCPU-hours."]}}